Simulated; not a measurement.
{"formula": "C18H16ClN3O2", "space_group": "P-1", "property": "relaxed structure and formation energy", "method": {"name": "r²SCAN+rVV10", "program": "dft", "known_error": "On molecular and organic crystals with hydrogen in our tests, none with a Hubbard U, it put 14 formation energies 0.1 eV per atom below their measured enthalpies, and made volumes 5% too small, on average. Its competing phases and elements may have used any of our builds. Put on one zero, their energies agreed within 0.13 meV per atom in nine of ten, but about one magnetic run in fifty ended in another state."}, "notes": ["The hull is built from a list of measured and predicted phases of these elements, in the same method. Most of those were relaxed by a learned potential and then loosely by DFT, which in a few left the potential's cell as it was.", "The formation energy leaves out zero-point energy, which matters with so much hydrogen.", "The cohesive energy is relative to free atoms, and not to free molecules.", "An organic compound can lie far above the hull and still keep, since its bonds change only over high barriers.", "The groups are judged by their atoms' distances, and leave out bonds to metals.", "A label such as C1 counts that element's sites, in the structure's order.", "The formation energy is relative to graphite, H₂ molecules, O₂ molecules, N₂ molecules and Cl₂ molecules.", "Our list of phases has no other structure of this formula, so none was compared.", "In a crystal of molecules, the gap in r²SCAN+rVV10 was typically 35 to 45% narrower than by G₀W₀ in our tests."], "values": {"formation_energy_eV_per_atom": -0.109, "energy_above_hull_meV_per_atom": 250, "cohesive_energy_eV_per_atom": 5.05, "band_gap_eV": 3.11, "gap_is_direct": false, "least_direct_gap_eV": 3.17, "density_g_per_cm3": 1.45, "volume_Å3_per_atom": 9.78, "magnetic_order": "none", "covalent_groups_of_non_metals_per_formula_unit": {"C18H16ClN3O2": 1}, "dimensions_of_bonding": 0, "is_polar": false, "nearest_neighbours_Å": {"C–H": 1.08, "C–O": 1.22, "C–N": 1.32, "N–N": 1.33, "C–C": 1.38, "C–Cl": 1.75}, "neighbours": {"C1, C2, C3, C5, C7, C10, C17 and C18": "1 H at 1.08 to 1.09 Å and 2 C at 1.38 to 1.40 Å (C–C–C 105 to 121°)", "C4 and C12": "3 C at 1.39 to 1.51 Å", "C6 and C11": "1 N at 1.35 to 1.36 Å and 2 C at 1.38 to 1.46 Å", "C8": "2 H at 1.09 Å (109° apart), 1 N at 1.45 Å and 1 C at 1.51 Å (N–C–C 112°)", "C9": "3 H at 1.09 Å and 1 C at 1.50 Å", "C13": "2 H at 1.09 Å (109° apart), 1 O at 1.46 Å and 1 C at 1.50 Å (O–C–C 108°)", "C14": "1 N at 1.32 Å, 1 C at 1.39 Å (N–C–C 125°) and 1 Cl at 1.75 Å", "C15": "1 H at 1.09 Å, 1 N at 1.34 Å and 1 C at 1.39 Å (N–C–C 123°)", "C16": "2 O at 1.22 and 1.33 Å and 1 C at 1.46 Å", "H1, H2, H3, H4, H5, H6, H7, H8, H9, H10, H11, H12, H13, H14, H15 and H16": "1 C at 1.08 to 1.09 Å", "O1": "1 C at 1.22 Å", "O2": "2 C at 1.33 and 1.46 Å (115° apart)", "N1": "1 N at 1.33 Å and 1 C at 1.35 Å (N–N–C 106°)", "N2": "1 N at 1.33 Å and 2 C at 1.36 and 1.45 Å", "N3": "2 C at 1.32 and 1.34 Å (117° apart)", "Cl": "1 C at 1.75 Å"}, "lowest_mixture_of_other_formulas": [{"formula": "C", "share_of_atoms": 0.438}, {"formula": "NH3·H2O", "space_group": "Pbca", "share_of_atoms": 0.35, "formation_energy_eV_per_atom": -0.675}, {"formula": "NH4Cl", "space_group": "P-43m", "share_of_atoms": 0.15, "formation_energy_eV_per_atom": -0.706, "structure_is_from": "the Materials Project"}, {"formula": "CH4", "space_group": "I-43m", "share_of_atoms": 0.062, "formation_energy_eV_per_atom": -0.258, "structure_is_from": "the Materials Project"}], "energy_above_that_mixture_meV_per_atom": 250}, "structure": {"cell": {"a": 7.624, "b": 9.866, "c": 10.851, "alpha": 78.77, "beta": 90.04, "gamma": 78.14}, "sites": [["C", "2i", 0.0095, 0.1872, 0.3752], ["C", "2i", 0.0141, 0.7692, 0.8513], ["C", "2i", 0.0647, 0.729, 0.7387], ["C", "2i", 0.1137, 0.1066, 0.1483], ["C", "2i", 0.1333, 0.062, 0.3757], ["C", "2i", 0.1764, 0.0664, 0.031], ["C", "2i", 0.1854, 0.0223, 0.2632], ["C", "2i", 0.1898, 0.1594, 0.7021], ["C", "2i", 0.2669, 0.4662, 0.0803], ["C", "2i", 0.2924, 0.9418, 0.0139], ["C", "2i", 0.3122, 0.959, 0.8856], ["C", "2i", 0.3459, 0.2279, 0.6635], ["C", "2i", 0.3777, 0.3518, 0.1786], ["C", "2i", 0.3785, 0.6403, 0.3959], ["C", "2i", 0.4035, 0.3124, 0.7373], ["C", "2i", 0.417, 0.8646, 0.8116], ["C", "2i", 0.4235, 0.7208, 0.4779], ["C", "2i", 0.4359, 0.2114, 0.5541], ["H", "2i", 0.029, 0.7804, 0.5371], ["H", "2i", 0.0718, 0.7049, 0.9401], ["H", "2i", 0.0651, 0.2386, 0.6943], ["H", "2i", 0.162, 0.6314, 0.7396], ["H", "2i", 0.1915, -0.0047, 0.4638], ["H", "2i", 0.1771, 0.0834, 0.6442], ["H", "2i", 0.1766, 0.5393, 0.1273], ["H", "2i", 0.1863, 0.4217, 0.0217], ["H", "2i", 0.2853, 0.9264, 0.2645], ["H", "2i", 0.2951, 0.2944, 0.2422], ["H", "2i", 0.3388, 0.3276, 0.8243], ["H", "2i", 0.3521, 0.8496, 0.0829], ["H", "2i", 0.351, 0.5265, 0.0205], ["H", "2i", 0.3526, 0.7316, 0.5629], ["H", "2i", 0.3982, 0.1464, 0.493], ["H", "2i", 0.4642, 0.3947, 0.2341], ["O", "2i", 0.4204, 0.889, 0.6973], ["O", "2i", 0.4903, 0.2521, 0.114], ["N", "2i", 0.127, 0.1543, 0.9196], ["N", "2i", 0.2087, 0.0874, 0.8331], ["N", "2i", 0.4596, 0.623, 0.2913], ["Cl", "2i", 0.2006, 0.5532, 0.4308]], "relaxed_in": "r²SCAN+rVV10", "before_relaxation": {"source": "a measured one from the Crystallography Open Database", "space_group": "P-1", "cell": {"a": 7.98, "b": 9.988, "c": 11.072, "alpha": 78.7, "beta": 88.82, "gamma": 77.22}, "sites": [["C", "2i", 0.0072, 0.1861, 0.3642], ["C", "2i", 0.0102, 0.7726, 0.8559], ["C", "2i", 0.0624, 0.7332, 0.7458], ["C", "2i", 0.1141, 0.1057, 0.1431], ["C", "2i", 0.128, 0.064, 0.3651], ["C", "2i", 0.178, 0.0654, 0.027], ["C", "2i", 0.1809, 0.0245, 0.2555], ["C", "2i", 0.1967, 0.1587, 0.7046], ["C", "2i", 0.2787, 0.4612, 0.0779], ["C", "2i", 0.2915, 0.9426, 0.0091], ["C", "2i", 0.3132, 0.9587, 0.8845], ["C", "2i", 0.346, 0.2267, 0.6666], ["C", "2i", 0.3825, 0.352, 0.1756], ["C", "2i", 0.3893, 0.6472, 0.3913], ["C", "2i", 0.4004, 0.3084, 0.738], ["C", "2i", 0.4174, 0.8639, 0.8114], ["C", "2i", 0.4321, 0.7234, 0.4716], ["C", "2i", 0.4337, 0.2116, 0.5597], ["H", "2i", 0.0272, 0.7861, 0.562], ["H", "2i", 0.0585, 0.7174, 0.9298], ["H", "2i", 0.0906, 0.2299, 0.693], ["H", "2i", 0.1453, 0.6513, 0.7462], ["H", "2i", 0.1738, 0.0082, 0.4395], ["H", "2i", 0.1903, 0.0928, 0.6521], ["H", "2i", 0.2036, 0.53, 0.1153], ["H", "2i", 0.2116, 0.4185, 0.0322], ["H", "2i", 0.2629, 0.9419, 0.2568], ["H", "2i", 0.3076, 0.3066, 0.2316], ["H", "2i", 0.3413, 0.3208, 0.8097], ["H", "2i", 0.3417, 0.8661, 0.0693], ["H", "2i", 0.3541, 0.5056, 0.0233], ["H", "2i", 0.3729, 0.7308, 0.5441], ["H", "2i", 0.402, 0.1574, 0.5086], ["H", "2i", 0.4509, 0.3939, 0.2225], ["O", "2i", 0.4225, 0.8862, 0.7009], ["O", "2i", 0.494, 0.2502, 0.1147], ["N", "2i", 0.1315, 0.1524, 0.9192], ["N", "2i", 0.2136, 0.0855, 0.8331], ["N", "2i", 0.4678, 0.6292, 0.2885], ["Cl", "2i", 0.2158, 0.5658, 0.4241]]}}, "measured": ["Measured at 298 K: a = 7.980 Å, b = 9.988 Å, c = 11.072 Å, α = 78.70°, β = 88.82° and γ = 77.22° (Acta Crystallographica E, 2007; COD 2211847). The relaxed volume is 7.2% smaller. In the measured cell, the relaxed fractional coordinates put every atom but H within 0.20 Å of its measured place, and every H within 0.30 Å. A measured place of H is often rough, above all where it was found with X-rays, which hardly see H and put it too near the atom that it is bonded to."], "notes_on_the_results": {"notes": ["DFT reaches this structure both by itself and after a learned potential has taken the relaxation's first steps. No distortion of lower symmetry was looked for, except any that an order of spins or orbitals brings, so the crystal may be unstable against one.", "Its volume ends 7% smaller than in the measured structure from which it began. The calculation leaves out thermal and zero-point expansion.", "The strongest bonds, judged by their lengths, form separate C₁₈H₁₆O₂N₃Cl groups, and the shortest contact between those is H–H at 2.29 Å. Between atoms other than H it is C–O at 3.15 Å.", "No moments survive from a start with parallel spins.", "The band gap is indirect, from the zone-boundary point k = (0.5, 0.5, 0) to a point near k = (0.23, 0.46, 0.58). The least direct gap lies at a point near k = (0.32, 0.48, −0.21). Here k is in the reciprocal axes of the conventional cell."]}, "run_times": {"relaxation_and_ground_state": ["The learned potential PET-MAD, first guess at the structure, which DFT may not use (80 atoms): 81 s on 4 vCPUs (AMD EPYC).", "r²SCAN+rVV10 single point, 2 runs (80 atoms, 12 k-points, spin-polarised): 25 to 28 s each on 16 vCPUs (Intel Xeon).", "r²SCAN+rVV10 relaxation, 5 runs (80 atoms): from 6 s (12 k-points, 2 steps) to 69 s (12 k-points, 15 steps) on 16 vCPUs, summing to 2.9 min.", "r²SCAN+rVV10 single point with band energies, 3 runs (80 atoms, 12 k-points): from 17 s (bands at 52 k-points) to 34 s (bands at 66 k-points) on 16 vCPUs, summing to 81 s.", "Together these used 87 vCPU-minutes."]}}